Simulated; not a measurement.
{"formula": "RhF4", "space_group": "Cmmm", "property": "magnetocrystalline anisotropy and orbital moments", "method": {"name": "r²SCAN with spin–orbit coupling", "program": "dft", "known_error": "Our tests hardly cover such a crystal, and so don't give its error."}, "notes": ["These values belong to the calculated collinear order, which may well not be the real one, and another order would have others.", "With 4d and 5d ions we have set three insulators against measurements, whose sizes are uncertain by a factor of two or three. For SrRu₂O₆ and NaOsO₃ r²SCAN gave the measured easy axis, but a smaller size, by up to about five times, or fifteen with canting left out. For (NH₄)₂ReF₆, with rubidium standing in for its ammonium, it gave about twice the size that a powder's susceptibility suggests, and the other sign.", "The finest k-mesh has 500 points, with a smearing of 0.05 eV.", "The anisotropy is for 0 K, and includes the dipolar energy.", "An element's sites are numbered as they come in the structure.", "The remaining notes are on the crystal's structure and ground state.", "Without a U, the gap in r²SCAN+rVV10 of a compound with moments on an open d shell can be several times too narrow.", "r²SCAN+rVV10 can choose the wrong magnetic order, or give one to a crystal that really has none."], "caution": "Some of these results are doubtful; see the notes after them.", "values": {"anisotropy_constant_MJ_per_m3": 8.94, "anisotropy_energy_meV_per_magnetic_atom": 3.4, "easy_axis": "b", "hard_axis": "a", "direction_is_clear_of_the_known_error": null}, "structure": {"cell": {"a": 5.705, "b": 7.029, "c": 3.063}, "sites": [["Rh", "2a", 0, 0, 0], ["F", "4h", 0.2175, 0, 0.5], ["F", "4i", 0, 0.2644, 0]], "relaxed_in": "r²SCAN+rVV10", "starting_structure": "a calculated one from the Open Quantum Materials Database"}, "ground_state": {"method": "r²SCAN+rVV10", "program": "dft", "energy_above_hull_meV_per_atom": 63, "magnetic_order": "antiferromagnetic"}, "notes_on_the_results": {"notes": ["In the calculated order, spins are opposed in all of the Rh–Rh pairs at 3.06 Å. The real crystal's pattern can be another.", "These values may be far off, even in sign, since it is an insulator whose Rh has 3 of one spin's d orbitals, and 2 of the other's, over 80% full.", "The anisotropy is from self-consistent runs with spin–orbit coupling, since second variation fails for it. In r²SCAN, without the coupling, the spin moments within atomic spheres are Rh ±0.49, F2 ±0.16 μB. Without spin–orbit coupling, and on a rough k-mesh, the gap is about 0.2 eV. With the coupling, the narrowest in the self-consistent runs is 0.22 eV.", "The easiest direction comes out as b. Spins along c cost 3.43 meV per magnetic atom more, and along a, the hardest, 4.22. The barrier between the first two is K = 8.94 MJ/m³.", "No orbital moments are given, since they come from second variation, which fails for this crystal.", "The remaining notes are on the crystal's structure and ground state.", "The crystal lies 63 meV per atom above another structure of this formula, one built by analogy with a form of IrF₄, in space group Fdd2.", "The ground state leaves out spin–orbit coupling, which is strong on Rh, and can change or remove the moments, and with them the order and any gap."]}, "run_times": {"this_property": ["r²SCAN single point with force-theorem magnetic anisotropy, stopped by an error (10 atoms, 180 k-points, spin-polarised): 10 s on 16 vCPUs (AMD EPYC).", "r²SCAN single point (10 atoms, 180 k-points, spin-polarised): 26 s on 4 vCPUs (Intel Xeon).", "pymatgen, Ewald sums of magnetic dipoles: 2 s on 4 vCPUs (AMD EPYC).", "r²SCAN+SOC single point, 6 runs (10 atoms): from 28 s (180 k-points) to 2.5 min (500 k-points) on 16 vCPUs (Intel Xeon), summing to 8.9 min.", "Together these used 2.5 vCPU-hours."]}}